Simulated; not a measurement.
{"subject": "A step of wet etching: the Ge–Ge bond of GeH₃–GeH₃, attacked in water by F⁻ with NH₄⁺, with 3 further water molecules", "context": "The cluster is a free molecule that stands for one site of germanium, with no lattice to hold it. The etchant is met in ammonium fluoride. Clusters and etchants are crossed systematically, so this needn't be a workable etch, and one step's rate isn't a film's etch rate.", "cluster_smiles": "[GeH3:1][GeH3:2]", "etchant_smiles": "[F-:3].[NH4+]", "numbered_atoms": "1 is the centre, 2 leaves it, and 3 or an atom like it attacks. Protons on N, O, S and halogens are free to move, so the names are of the starting forms.", "total_charge": 0, "method": {"search": "A learned potential (OrbMol-v2), with a correction for the solvent that we fitted to DFT, searched at random for the complexes, intermediates and saddles, with protons passing directly or by way of the other molecules. It kept only paths on which the named etchant breaks the named bond, though a water may bind the centre too, and which leave the cluster's other bonds whole. So an attack by another of the molecules, on another bond or on a capping group may be faster. Most of that search ran on a quicker network that we taught to copy the potential, which then refined the lowest. All structures are closed shells, so no path by way of radicals, or of the solid's own electrons and holes, was searched.", "structures_and_vibrations": "B3LYP-D4 in PySCF, in a C-PCM continuum of water with SMD's radii (but at least 2 Å for metals), then converged the lowest candidates, followed each saddle downhill to both its ends by relaxations in short steps, and gave the vibrations, by differences of its forces. Its basis is def2-SVP on H to F, and def2-TZVP on heavier atoms without the main groups' f functions, with diffuse functions on N, chalcogens and halogens. Every structure, vibration and energy here is from DFT or beyond. ", "energies": "Final energies are single points by PySCF, in the def2-TZVPD basis with density fitting, in SMD's continuum of water at 25 °C, with SMD18's radii for Br and I and at least 2 Å for each metal. Elements past Kr have def2's scalar-relativistic core potentials, and there is no other relativity, no spin–orbit coupling and no counterpoise correction. The second continuum is C-PCM, with 1.2 times the van der Waals radii (1.32 Å for H, and at least 2.4 Å for metals) and no surface tensions. The values in a vacuum are on the same structures. There most ions with two or more negative charges don't bind their last electrons, which only the basis holds in. CCSD(T) is a composite estimate of its basis limit in a vacuum, with ωB97M-V's solvation energy added: Hartree–Fock in quadruple zeta, MP2's correlation extrapolated from triple and quadruple zeta (both by PySCF), and Psi4's DLPNO-CCSD(T) less its local MP2 in triple zeta, with its normal cut-offs, but for a tight one on pairs and looser ones on triples. The bases are jun-cc-pV(n+d)Z for H, B to F and Al to Cl, cc-pwCVnZ for the d block, and aug-cc-pwCVnZ less its highest diffuse shell for the heavier p block, with core potentials from Cu on. The d block's outer cores and the heavier p block's d shells are correlated, and other cores are frozen. On 14 small reactions of ours, the local approximation was 0.014 eV (0.6% of their mean size) from canonical CCSD(T) on average, and at most 0.04 eV (3%), and bound every complex a little too weakly.", "charges_and_bond_orders": "Charges, Wiberg's bond orders (both in intrinsic atomic orbitals) and frontier levels are ωB97M-V's in SMD. Atoms are numbered by their lines in that point's own structure, and angles are in degrees.", "free_energies": "A free energy adds to each method's energy the zero-point and thermal terms of a rigid rotor and harmonic oscillator, with Grimme's free-rotor entropy for soft modes, at 1 mol/L. Each state is the lowest arrangement that was found for it, with no symmetry number or entropy of conformers, so values are for one bond. Changes of conformer and of hydrogen bonds, the moves of protons away from an intermediate's centre or within the reactants' and products' complexes, and a metal's uptake of water are all taken to be fast.", "barriers_and_rates": "The barrier is the largest rise in free energy along the path, from the separate reactants, their complex, or any intermediate that is reached before that rise's top. B3LYP-D4, with estimated thermal terms, judges which minima off the path are so reached. But where such a minimum seemed deep enough to raise the barrier, and its way in lay within about 30 kJ/mol of that top, ωB97M-V at 25 °C settles it for all methods. Every method's barrier is along the path that is lowest by ωB97M-V, which needn't be its own lowest. Rates are Eyring's, with no tunnelling or recrossing. The continuum is that of pure water at 25 °C at every temperature, which is a rough stand-in for a hot or concentrated bath, and its own entropy is counted in the energy. Bringing molecules together costs a gas's entropy here, so a barrier from the separate reactants probably grows too fast with temperature, by roughly 15 kJ/mol in 100 K, and these rates give no reliable activation energy."}, "known_errors": "These calculations missed their check against measurements, in every method. On 31 measured rates of molecules in water, ωB97M-V's barriers are 13 kJ/mol (17%) off on average, which is over a hundredfold in rate. It orders 49 of 53 clearly different pairs of molecules' rates rightly, but its differences are about as far off as the measured ones are large. Against 19 etch rates of Si, Ge and their compounds, each taken as one site's barrier, it's 27 kJ/mol (30%) off, and orders only 16 of 21 clear pairs rightly, so it doesn't predict selectivities. Its 22 activation energies are 30 kJ/mol (51%) too low on average. No molecule tested an oxidation, fluoride's attack on Si, or any bond of Si or Ge but Si–O, and nothing tested HfO₂, ZrO₂, a low-k film or any III–V compound but AlN. For bonds of Ge, ωB97M-V rightly makes SiGe slower than Si in TMAH, but with a barrier 40 kJ/mol (46%) too high. That of Ge in H₂O₂ is 57 (83%) too high, which wrongly makes it slower than Si there, though it really etches far faster. In our own tests, three new searches in place of the one, with an earlier and less thorough way of following them up, moved 102 barriers by 4 kJ/mol (6%) on average, 13 of them by over 10, and by at most 26. Converging and vibrating the structures again in a triple-zeta basis on every atom moved 21 smaller cases' barriers by 1.2 kJ/mol (1.4%) on average, and by at most 4. The forces leave out the grid's response. Adding it, on a finer grid, moved 34 structures' free energies by 0.3 kJ/mol on average (0.4% of a typical barrier), and by at most 3.", "separate_reactants": {"about": "The zero of every level is the cluster alone at 1 mol/L, and the etchant together with its waters at 1 mol/L, each in the continuum. That leaves out the coming together of F⁻ and NH₄⁺ from a dilute bath, whose free energy is −6 kJ/mol by ωB97M-V at 1 mol/L, from three waters round each. The etchant's waters are arranged as in a further search, for forms with fewer hydrogen bonds, whose softer vibrations lower the free energy. ", "cluster": {"centre": "Ge1", "centre's_charge": 0.27, "centre's_neighbours": [{"atoms": "Ge1–Ge2", "group": "GeH₃, which leaves", "length_ang": 2.433, "bond_order": 1.0, "charge": 0.27}, {"atoms": "Ge1–H3", "group": "H", "length_ang": 1.543, "bond_order": 0.97, "charge": -0.09, "angle_from_the_leaving_atom": 111}, {"atoms": "Ge1–H4", "group": "H", "length_ang": 1.543, "bond_order": 0.97, "charge": -0.09, "angle_from_the_leaving_atom": 111}, {"atoms": "Ge1–H5", "group": "H", "length_ang": 1.543, "bond_order": 0.97, "charge": -0.09, "angle_from_the_leaving_atom": 111}], "highest_filled_eV": -9.832, "lowest_empty_eV": 1.434}, "etchant_with_its_waters": {"molecules": "F⁻ + NH₄⁺ + 3 H₂O", "highest_filled_eV": -11.274, "imaginary_modes_counted_as_real_per_cm": ["50i", "33i", "23i", "15i"]}}, "mechanism": "direct: no adduct of the new group was found to lie on the path", "lowest_path_found": [{"point": "the reactants' complex", "molecules": "Ge₂H₆ + F⁻ + NH₄⁺ + 3 H₂O", "free_energy_at_25_C_kJ_per_mol": {"ωB97M-V": 41.6, "PBE0-D3(BJ)": 36.4, "r²SCAN-D4": 40.2, "LC-ωPBE-D3(BJ)": 41.7, "ωB97M-V in C-PCM": 49.2}, "energy_without_thermal_terms_by_ωB97M-V_kJ_per_mol": -26.4, "centre": "Ge1", "centre's_charge": 0.27, "centre's_neighbours": [{"atoms": "Ge1–Ge2", "group": "GeH₃, which leaves", "length_ang": 2.433, "bond_order": 1.0, "charge": 0.27}, {"atoms": "Ge1–H8", "group": "H", "length_ang": 1.543, "bond_order": 0.97, "charge": -0.08, "angle_from_the_leaving_atom": 110}, {"atoms": "Ge1–H9", "group": "H", "length_ang": 1.543, "bond_order": 0.97, "charge": -0.09, "angle_from_the_leaving_atom": 111}, {"atoms": "Ge1–H10", "group": "H", "length_ang": 1.539, "bond_order": 0.97, "charge": -0.09, "angle_from_the_leaving_atom": 111}]}, {"point": "held point 1", "what": "No lower saddle was found for this part, in which Ge1–F3 forms and Ge1–Ge2 breaks. In its place this is the structure relaxed with Ge1–Ge2 held apart, from which DFT falls to the bonded side when it's let go.", "force_left_on_that_bond_eV_per_ang": 0.03, "free_energy_at_25_C_kJ_per_mol": {"ωB97M-V": 148.8, "PBE0-D3(BJ)": 152.4, "r²SCAN-D4": 153.9, "LC-ωPBE-D3(BJ)": 170.1, "ωB97M-V in C-PCM": 149.6}, "energy_without_thermal_terms_by_ωB97M-V_kJ_per_mol": 90.4, "centre": "Ge1", "centre's_charge": 0.88, "centre's_neighbours": [{"atoms": "Ge1–Ge2", "group": "GeH₃, which leaves", "length_ang": 3.999, "bond_order": 0, "charge": -0.39}, {"atoms": "Ge1–F3", "group": "F", "length_ang": 1.827, "bond_order": 0.56, "charge": -0.59, "hydrogen_bonds_accepted": 1, "angle_from_the_leaving_atom": 145}, {"atoms": "Ge1–H8", "group": "H", "length_ang": 1.53, "bond_order": 0.95, "charge": -0.08, "angle_from_the_leaving_atom": 108}, {"atoms": "Ge1–H9", "group": "H", "length_ang": 1.527, "bond_order": 0.94, "charge": -0.09, "angle_from_the_leaving_atom": 78}, {"atoms": "Ge1–H10", "group": "H", "length_ang": 1.528, "bond_order": 0.94, "charge": -0.09, "angle_from_the_leaving_atom": 50}]}, {"point": "intermediate 1", "what": "an intermediate with the bond broken and a new group on the centre", "molecules": "GeH₃F + GeH₃⁻ + NH₄⁺ + 3 H₂O", "free_energy_at_25_C_kJ_per_mol": {"ωB97M-V": 144.6, "PBE0-D3(BJ)": 145.5, "r²SCAN-D4": 145.4, "LC-ωPBE-D3(BJ)": 167.5, "ωB97M-V in C-PCM": 139.9}, "energy_without_thermal_terms_by_ωB97M-V_kJ_per_mol": 80.0, "centre": "Ge1", "centre's_charge": 0.81, "centre's_neighbours": [{"atoms": "Ge1–Ge2", "group": "GeH₃, which leaves", "length_ang": 3.556, "bond_order": 0.08, "charge": -0.32}, {"atoms": "Ge1–F3", "group": "F", "length_ang": 1.868, "bond_order": 0.5, "charge": -0.62, "hydrogen_bonds_accepted": 1, "angle_from_the_leaving_atom": 161}, {"atoms": "Ge1–H8", "group": "H", "length_ang": 1.527, "bond_order": 0.94, "charge": -0.1, "angle_from_the_leaving_atom": 72}, {"atoms": "Ge1–H9", "group": "H", "length_ang": 1.529, "bond_order": 0.94, "charge": -0.08, "angle_from_the_leaving_atom": 100}, {"atoms": "Ge1–H10", "group": "H", "length_ang": 1.526, "bond_order": 0.94, "charge": -0.1, "angle_from_the_leaving_atom": 72}]}, {"point": "held point 2", "what": "No lower saddle was found for this part, in which Ge1–O7 forms. In its place this is the structure relaxed with Ge1–O7 held apart, from which DFT falls to the bonded side when it's let go.", "force_left_on_that_bond_eV_per_ang": 0.03, "free_energy_at_25_C_kJ_per_mol": {"ωB97M-V": 147.8, "PBE0-D3(BJ)": 151.7, "r²SCAN-D4": 152.7, "LC-ωPBE-D3(BJ)": 169.8, "ωB97M-V in C-PCM": 147.5}, "energy_without_thermal_terms_by_ωB97M-V_kJ_per_mol": 91.3, "centre": "Ge1", "centre's_charge": 0.89, "centre's_neighbours": [{"atoms": "Ge1–Ge2", "group": "GeH₃, which leaves", "length_ang": 4.5, "bond_order": 0, "charge": -0.4}, {"atoms": "Ge1–F3", "group": "F", "length_ang": 1.826, "bond_order": 0.56, "charge": -0.59, "hydrogen_bonds_accepted": 1, "angle_from_the_leaving_atom": 123}, {"atoms": "Ge1–O7", "group": "OH₂", "length_ang": 3.459, "bond_order": 0, "charge": -0.78, "hydrogen_bonds_accepted": 1, "angle_from_the_leaving_atom": 48}, {"atoms": "Ge1–H8", "group": "H", "length_ang": 1.531, "bond_order": 0.95, "charge": -0.08, "angle_from_the_leaving_atom": 103}, {"atoms": "Ge1–H9", "group": "H", "length_ang": 1.528, "bond_order": 0.95, "charge": -0.09, "angle_from_the_leaving_atom": 111}, {"atoms": "Ge1–H10", "group": "H", "length_ang": 1.527, "bond_order": 0.94, "charge": -0.09, "angle_from_the_leaving_atom": 20}], "other_imaginary_modes_counted_as_real_per_cm": ["11i"]}, {"point": "intermediate 2", "what": "an intermediate with the bond broken and a new group on the centre", "molecules": "GeH₅OF + GeH₃⁻ + NH₄⁺ + 2 H₂O", "free_energy_at_25_C_kJ_per_mol": {"ωB97M-V": 145.0, "PBE0-D3(BJ)": 151.0, "r²SCAN-D4": 148.7, "LC-ωPBE-D3(BJ)": 168.3, "ωB97M-V in C-PCM": 140.9}, "energy_without_thermal_terms_by_ωB97M-V_kJ_per_mol": 80.8, "centre": "Ge1", "centre's_charge": 0.84, "centre's_neighbours": [{"atoms": "Ge1–Ge2", "group": "GeH₃, which leaves", "length_ang": 4.456, "bond_order": 0, "charge": -0.39}, {"atoms": "Ge1–F3", "group": "F", "length_ang": 1.882, "bond_order": 0.48, "charge": -0.63, "hydrogen_bonds_accepted": 1, "angle_from_the_leaving_atom": 129}, {"atoms": "Ge1–O7", "group": "OH₂", "length_ang": 2.442, "bond_order": 0.19, "charge": -0.71, "hydrogen_bonds_accepted": 1, "angle_from_the_leaving_atom": 47}, {"atoms": "Ge1–H8", "group": "H", "length_ang": 1.527, "bond_order": 0.95, "charge": -0.09, "angle_from_the_leaving_atom": 103}, {"atoms": "Ge1–H9", "group": "H", "length_ang": 1.525, "bond_order": 0.94, "charge": -0.1, "angle_from_the_leaving_atom": 111}, {"atoms": "Ge1–H10", "group": "H", "length_ang": 1.524, "bond_order": 0.94, "charge": -0.1, "angle_from_the_leaving_atom": 33}]}, {"point": "saddle 1", "what": "Between the two ends of its descents, H22 moves from O7 to Ge2.", "unstable_mode_per_cm": "1330i", "that_mode_mostly_changes": ["O7–H22", "Ge2–H22"], "free_energy_at_25_C_kJ_per_mol": {"ωB97M-V": 162.0, "PBE0-D3(BJ)": 160.5, "r²SCAN-D4": 149.4, "LC-ωPBE-D3(BJ)": 174.9, "ωB97M-V in C-PCM": 149.2}, "energy_without_thermal_terms_by_ωB97M-V_kJ_per_mol": 109.1, "centre": "Ge1", "centre's_charge": 0.82, "centre's_neighbours": [{"atoms": "Ge1–Ge2", "group": "GeH₃, which leaves", "length_ang": 4.379, "bond_order": 0, "charge": -0.11}, {"atoms": "Ge1–F3", "group": "F", "length_ang": 1.984, "bond_order": 0.37, "charge": -0.67, "hydrogen_bonds_accepted": 1, "angle_from_the_leaving_atom": 140}, {"atoms": "Ge1–O7", "group": "OH₂", "length_ang": 2.116, "bond_order": 0.37, "charge": -0.76, "hydrogen_bonds_accepted": 1, "angle_from_the_leaving_atom": 41}, {"atoms": "Ge1–H8", "group": "H", "length_ang": 1.53, "bond_order": 0.94, "charge": -0.1, "angle_from_the_leaving_atom": 80}, {"atoms": "Ge1–H9", "group": "H", "length_ang": 1.529, "bond_order": 0.94, "charge": -0.11, "angle_from_the_leaving_atom": 128}, {"atoms": "Ge1–H10", "group": "H", "length_ang": 1.528, "bond_order": 0.94, "charge": -0.12, "angle_from_the_leaving_atom": 61}], "other_changing_bonds": [{"atoms": "Ge2–H22", "length_ang": 1.839, "bond_order": 0.56}, {"atoms": "O7–H22", "length_ang": 1.258, "bond_order": 0.38}], "other_imaginary_modes_counted_as_real_per_cm": ["38i"]}, {"point": "the products' complex", "molecules": "GeH₄OF⁻ + GeH₄ + NH₄⁺ + 2 H₂O", "free_energy_at_25_C_kJ_per_mol": {"ωB97M-V": 71.7, "PBE0-D3(BJ)": 83.3, "r²SCAN-D4": 74.2, "LC-ωPBE-D3(BJ)": 78.2, "ωB97M-V in C-PCM": 68.7}, "energy_without_thermal_terms_by_ωB97M-V_kJ_per_mol": 9.5, "centre": "Ge1", "centre's_charge": 0.81, "centre's_neighbours": [{"atoms": "Ge1–Ge2", "group": "GeH₄, which leaves", "length_ang": 4.649, "bond_order": 0, "charge": 0.39}, {"atoms": "Ge1–F3", "group": "F", "length_ang": 2.198, "bond_order": 0.24, "charge": -0.72, "hydrogen_bonds_accepted": 1}, {"atoms": "Ge1–O7", "group": "OH", "length_ang": 1.933, "bond_order": 0.56, "charge": -0.9, "hydrogen_bonds_accepted": 1}, {"atoms": "Ge1–H8", "group": "H", "length_ang": 1.534, "bond_order": 0.93, "charge": -0.12}, {"atoms": "Ge1–H9", "group": "H", "length_ang": 1.531, "bond_order": 0.94, "charge": -0.12}, {"atoms": "Ge1–H10", "group": "H", "length_ang": 1.533, "bond_order": 0.93, "charge": -0.13}]}], "barrier": {"at_25_C_kJ_per_mol": {"ωB97M-V": 162.0, "PBE0-D3(BJ)": 160.5, "r²SCAN-D4": 153.9, "LC-ωPBE-D3(BJ)": 174.9, "ωB97M-V in C-PCM": 149.6}, "range_over_the_methods_kJ_per_mol": 25.3, "that_range_as_percent_of_ωB97M-V's_barrier": 16, "by_ωB97M-V_it_runs": "from the separate reactants to saddle 1", "its_parts_by_ωB97M-V_kJ_per_mol": {"energy_in_a_vacuum": 67.2, "the_continuum": 41.9, "zero_point_energy": -3.3, "thermal_enthalpy": -3.8, "minus_T_times_entropy": 60.0}, "the_same_rise_by_the_structures'_B3LYP-D4_kJ_per_mol": 166.8}, "rates": [{"celsius": 25, "barrier_by_ωB97M-V_kJ_per_mol": 162.0, "log10_of_the_rate_per_second_with_1_mol_per_L_of_etchant_with_its_parts_together": {"ωB97M-V": -15.6, "PBE0-D3(BJ)": -15.3, "r²SCAN-D4": -14.2, "LC-ωPBE-D3(BJ)": -17.9, "ωB97M-V in C-PCM": -13.4}}, {"celsius": 80, "barrier_by_ωB97M-V_kJ_per_mol": 172.4, "log10_of_the_rate_per_second_with_1_mol_per_L_of_etchant_with_its_parts_together": {"ωB97M-V": -12.6, "PBE0-D3(BJ)": -12.4, "r²SCAN-D4": -11.4, "LC-ωPBE-D3(BJ)": -14.6, "ωB97M-V in C-PCM": -10.7}}], "net_reaction": {"about": "That bond's reaction with the neutral reagent, between separate molecules in the continuum with no explicit water, each at 1 mol/L but for water, which is pure. Against eight measured equilibria, ωB97M-V's net reactions are 28 kJ/mol (109%) too favourable for the four in which HF replaces a borate's OH, and 6 (47%) off on average for the rest. Against the NBS tables (Wagman et al., J. Phys. Chem. Ref. Data 11, Suppl. 2, 1982), ωB97M-V in SMD hydrates a lone HF 14 kJ/mol (43%) too weakly, and a water 4 kJ/mol (16%) too strongly, which by itself makes the side with HF too high.", "smiles": "F + [GeH3][GeH3] >> [F][GeH3] + [GeH4]", "free_energy_at_25_C_kJ_per_mol": {"ωB97M-V": -28.0, "PBE0-D3(BJ)": -13.9, "r²SCAN-D4": -25.4, "LC-ωPBE-D3(BJ)": -24.0, "CCSD(T)": -18.4, "ωB97M-V in C-PCM": -23.3}, "energy_without_thermal_terms_by_ωB97M-V_kJ_per_mol": -20.4}, "other_saddles_or_held_points": {"about": "These are the structures' own B3LYP-D4 energies, with no thermal terms, above the reactants' complex. None is on the paths above.", "list": [{"between": ["the products' complex", "intermediate 1"], "is_a_saddle": true, "energy_kJ_per_mol": 150.2, "changing_bonds_ang": ["Ge–H 1.76", "N–H 1.08", "O–H 1.35"]}]}, "starts_in_the_search": 9610, "series": ["Ge–GeH₃, with H or GeH₃ on the centre, in which what changes is the number of GeH₃ groups on the centre", "Ge–GeH₃, with H or OH on the centre, in which what changes is the number of OH groups on the centre", "Ge–GeH₃, with H or F on the centre, in which what changes is the number of F groups on the centre", "MH₃–M′H₃, in which what changes is the elements M and M′", "GeH₃–GeH₃ with each etchant"], "structures_ang": {"the separate cluster": ["Ge -0.333 -0.964 0.664", "Ge 0.333 0.964 -0.664", "H 0.904 -1.778 1.098", "H -1.261 -1.890 -0.148", "H -1.086 -0.516 1.933", "H -0.903 1.782 -1.091", "H 1.267 1.886 0.146", "H 1.079 0.516 -1.937"], "the reactants' complex": ["Ge 0.362 -1.829 -1.166", "Ge -1.353 -0.837 -2.579", "F -1.021 1.386 1.641", "N 1.175 0.268 2.493", "O 2.639 1.038 0.161", "O -2.873 -0.394 1.184", "O 0.248 2.208 -0.467", "H 0.293 -3.368 -1.254", "H 1.768 -1.387 -1.622", "H 0.170 -1.421 0.305", "H -1.177 0.693 -2.685", "H -2.757 -1.114 -2.001", "H -1.292 -1.421 -4.005", "H 1.849 0.462 1.721", "H 0.238 0.706 2.222", "H 1.522 0.669 3.370", "H 1.070 -0.745 2.608", "H 1.805 1.465 -0.165", "H 2.757 0.264 -0.411", "H -2.161 0.286 1.331", "H -2.792 -0.641 0.250", "H -0.298 1.903 0.313", "H -0.173 1.808 -1.244"], "held point 1": ["Ge 0.692 1.898 -1.120", "Ge -0.191 -1.834 -2.253", "F 1.744 2.922 -0.032", "N 0.607 -0.972 1.477", "O -2.076 -0.135 1.665", "O 2.420 1.160 2.031", "O -2.818 -0.097 -0.971", "H 0.362 2.835 -2.284", "H -0.484 1.552 -0.211", "H 1.617 0.733 -1.470", "H -0.391 -3.379 -2.625", "H 0.893 -1.565 -3.398", "H 0.919 -2.133 -1.127", "H 0.748 -1.324 0.516", "H 1.272 -0.188 1.670", "H 0.780 -1.736 2.138", "H -0.383 -0.638 1.575", "H -2.390 -0.100 0.726", "H -2.151 0.776 1.988", "H 2.254 1.885 1.395", "H 2.250 1.550 2.902", "H -3.603 -0.634 -1.166", "H -2.070 -0.574 -1.426"], "intermediate 1": ["Ge -1.098 -1.388 -1.242", "Ge 1.895 -2.564 0.277", "F -2.510 -0.263 -1.721", "N 0.691 2.184 -0.795", "O -1.214 0.951 2.179", "O -2.055 2.030 -0.231", "O 1.433 0.581 1.413", "H 0.063 -0.564 -1.792", "H -1.499 -2.640 -2.023", "H -1.308 -1.402 0.269", "H 2.887 -3.143 -0.838", "H 1.671 -3.975 0.996", "H 0.590 -2.756 -0.676", "H 1.073 3.135 -0.781", "H 1.091 1.624 -0.008", "H 0.928 1.738 -1.688", "H -0.354 2.209 -0.679", "H -1.608 0.078 2.328", "H -0.269 0.767 1.966", "H -1.859 1.633 0.652", "H -2.340 1.274 -0.783", "H 1.660 -0.353 1.142", "H 2.131 0.844 2.034"], "held point 2": ["Ge 0.399 2.281 -0.491", "Ge 0.884 -1.849 -2.212", "F 1.451 2.920 0.858", "N 0.082 -1.104 1.538", "O 1.644 0.926 2.775", "O -2.404 -0.147 0.612", "O -1.842 0.158 -2.052", "H 0.764 3.179 -1.676", "H -1.014 2.482 0.055", "H 0.854 0.829 -0.621", "H 1.187 -3.336 -2.726", "H 2.272 -1.248 -2.741", "H 1.456 -2.132 -0.734", "H 0.596 -1.449 0.709", "H 0.635 -0.346 2.000", "H -0.048 -1.879 2.195", "H -0.853 -0.744 1.228", "H 1.274 1.238 3.615", "H 1.624 1.707 2.186", "H -3.093 -0.822 0.707", "H -2.271 -0.049 -0.365", "H -1.075 -0.466 -2.189", "H -2.522 -0.149 -2.672"], "intermediate 2": ["Ge 0.136 2.094 -0.477", "Ge 0.765 -1.955 -2.226", "F 1.249 3.087 0.672", "N 0.136 -1.117 1.594", "O 1.548 1.155 2.628", "O -2.420 -0.512 0.515", "O -1.300 0.609 -1.780", "H 0.159 3.007 -1.701", "H -1.108 2.121 0.405", "H 0.995 0.836 -0.511", "H 0.590 -3.496 -2.623", "H 2.225 -1.822 -2.866", "H 1.323 -2.281 -0.752", "H 0.667 -1.500 0.795", "H 0.620 -0.267 1.965", "H 0.082 -1.828 2.330", "H -0.828 -0.881 1.260", "H 1.185 1.473 3.469", "H 1.502 1.927 2.025", "H -2.896 -1.326 0.292", "H -2.160 -0.124 -0.351", "H -0.737 -0.166 -2.090", "H -1.734 0.964 -2.572"], "saddle 1": ["Ge 0.216 1.371 -0.998", "Ge -2.560 -1.828 -2.110", "F 2.067 1.971 -1.389", "N 1.672 -0.766 1.888", "O 3.364 1.202 0.786", "O -1.060 -0.098 2.086", "O -1.697 0.646 -0.459", "H -0.306 1.935 -2.321", "H 0.188 2.242 0.258", "H 0.683 -0.083 -0.925", "H -1.901 -3.206 -1.718", "H -4.077 -2.255 -2.138", "H -2.256 -1.817 -3.656", "H 2.018 -1.025 2.818", "H 1.756 -1.581 1.270", "H 2.259 0.015 1.501", "H 0.661 -0.491 1.954", "H 2.938 1.545 -0.040", "H 3.478 1.980 1.353", "H -1.580 -0.875 2.340", "H -1.389 0.153 1.185", "H -2.072 -0.345 -1.136", "H -2.400 1.311 -0.549"], "the products' complex": ["Ge -0.179 1.422 -1.409", "Ge 3.037 -0.778 1.127", "F -1.736 2.704 -0.536", "N -2.987 0.912 0.886", "O -1.191 -1.281 1.132", "O 0.226 -2.133 -1.063", "O 1.077 0.156 -2.157", "H 0.178 2.649 -2.259", "H -1.383 0.572 -1.821", "H 0.337 1.382 0.033", "H 4.191 -0.753 2.147", "H 3.318 0.245 0.013", "H 1.721 -0.418 1.837", "H -2.520 1.694 0.323", "H -3.851 0.616 0.421", "H -3.219 1.243 1.828", "H -2.336 0.095 0.957", "H -0.500 -0.995 1.749", "H -0.691 -1.575 0.327", "H 0.995 -2.606 -0.709", "H 0.607 -1.310 -1.488", "H 2.927 -2.186 0.518", "H 1.979 0.346 -1.858"]}, "run_times": ["search by a learned potential (OrbMol-v2) plus a model of solvation, 2 runs (15 to 23 atoms): 397 to 1,608 s each on 16 vCPUs (AMD EPYC).", "convergence of saddles, with the descents to their ends, by B3LYP-D4 in C-PCM water, in PySCF, 5 runs (23 atoms): 551 to 1,125 s each on 8 vCPUs (AMD EPYC, Intel Xeon).", "relaxation of the lowest candidates by B3LYP-D4 in C-PCM water, in PySCF, 6 runs (23 atoms): 25 to 4,178 s each on 8 vCPUs (AMD EPYC, Intel Xeon).", "vibrations by B3LYP-D4 in C-PCM water, in PySCF, 7 runs (23 atoms): 491 to 861 s each on 16 vCPUs (AMD EPYC, Intel Xeon).", "def2-TZVPD single points in PySCF, in four functionals in SMD water, and in ωB97M-V also in C-PCM and a vacuum, 13 runs (2 to 23 atoms): 11 to 823 s each on 4 vCPUs (AMD EPYC, Intel Xeon).", "search by a learned potential (OrbMol-v2) plus a model of solvation, 4 runs (2 to 8 atoms): 11 to 21 s each on 4 vCPUs (AMD EPYC).", "relaxation of the lowest candidates by B3LYP-D4 in C-PCM water, in PySCF, 5 runs (2 to 15 atoms): 12 to 152 s each on 4 vCPUs (AMD EPYC).", "vibrations by B3LYP-D4 in C-PCM water, in PySCF, 5 runs (2 to 15 atoms): 7 to 250 s each on 4 vCPUs (AMD EPYC)."]}